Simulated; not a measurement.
{"reaction": "SiH2I2 → SiI2 + H2", "what": "Reductive elimination of H–H from diiodosilane, in the gas", "about": "Each species is calculated as one uncharged molecule in vacuum, in its lowest form found, whatever its form in a real solid, liquid or vapour. Molecules are chosen to fill series, and some have never been made.", "series": ["Reductive elimination of H–H from SiH2Z2, in the gas"], "method": {"program": "The DFT code, in Gaussian basis sets, with all electrons and scalar relativity (X2C).", "structures": "Shapes, conformers and spins were searched with the learned potential OrbMol-v2. The lowest few of each spin were then relaxed in PBE0-D3(BJ), which also gave the harmonic vibrations. That used x2c-TZVPPall on C and H, and the energies' basis on other atoms.", "energies": "Single points on those structures, each with a search for lower electronic states, in x2c-TZVPPall (quadruple zeta from K on) with added diffuse functions, and with no counterpoise correction. Open shells are unrestricted, and so is a singlet where that lowers it. Each species has the spin that is lowest in ωB97M-V, which is the main method. ωB97M(2) is a double hybrid.", "CCSD(T)": "On restricted Hartree–Fock orbitals, in x2c-TZVPPall, plus MP2's change on going to x2c-QZVPPall with added diffuse functions. Hf to Hg instead have cc-pwCVTZ-PP and cc-pwCVQZ-PP, with core potentials. The valence is correlated, with any shells just under it, and the rest is frozen. It isn't extrapolated to a complete basis.", "thermal_terms": "An ideal gas at 1 bar, of rigid rotors with PBE0-D3(BJ)'s unscaled harmonic vibrations. The entropy of modes under about 100 cm⁻¹ is damped by Grimme's formula. Only one conformer counts, so entropies and free energies of floppy molecules are rough. All the methods share these terms, and the spin–orbit shift.", "charges_and_bond_orders": "Intrinsic charges and spin populations come from the DFT code's own form of intrinsic atomic orbitals, and bond orders are Wiberg–Mayer indices in similar orbitals.", "spin_orbit_coupling": "Its shift is that of self-consistent two-component PBE0, in a triple-zeta basis with spin–orbit core potentials on heavy atoms. A light degenerate radical has its first-order lowering instead, and a free F, Cl or Br atom has its hydride's shift plus that lowering (an atom's from the DFT code's built-in PBE atom)."}, "check_against_measurements": "On 16 measured enthalpies of reductive elimination (of H2, CH4, SiH4 or a halogen, mostly from groups 13 and 14), ωB97M-V is off by a mean of 11 kJ/mol (3.7%), and passes the marks that were set beforehand. Its changes between like molecules are 14% off, and 16 of the 16 clear ones have the right sign. The other methods' mean errors are PBE0-D3(BJ) 2.6% on 17, r²SCAN-D4 5.1% on 17, ωB97M(2) 2.3%, CCSD(T) 2.1% on 17. Cases that the two ωB97M functionals were probably fitted to don't count for those.", "check_of_the_search": "Of 139 random reactions that were searched again, with 2.5 times the effort and other random starts, 0 of 263 species and 2 of 32 saddles came out over 4 kJ/mol lower. The largest fall in a barrier was 41 kJ/mol (13%). The reaction enthalpies moved by a mean of 0.1 kJ/mol (0.04%). That leaves out 1 whose repeat hadn't ended.", "products_less_reactants": {"enthalpy_at_298_K_kJ_per_mol": {"ωB97M-V": 135.5, "PBE0-D3(BJ)": 142.9, "r²SCAN-D4": 140.7, "ωB97M(2)": 138.5, "CCSD(T)": 137.1}, "agreement": "The 5 values agree on its sign. They span 7 kJ/mol, or 5% of ωB97M-V's.", "its_parts_kJ_per_mol": {"ωB97M-V electronic energy": 147.5, "spin–orbit shift": -1.5, "PBE0-D3(BJ) zero-point energy": -18.0, "heating to 298 K": 7.5}, "PBE0-D3(BJ)_entropy_at_298_K_J_per_mol_K": 125, "ωB97M-V_Gibbs_energy_at_1_bar_kJ_per_mol": {"298 K": 98, "500 K": 72, "700 K": 46}, "D3(BJ)_dispersion's_part_of_PBE0's_value_kJ_per_mol": 2.9}, "barrier": {"path": "One step, in the reactant's spin, in which a hydrogen moves from the centre to the ligand, which leaves. No other mechanism was searched, and one may be faster.", "search": "It's the lowest found in 16 tries with the learned potential OrbMol-v2, refined in PBE0-D3(BJ). It was followed downhill to both sides in PBE0-D3(BJ) too.", "check_against_measurements": "A check on 9 measured activation energies (of β-hydride elimination from alkyls of B, Al and Ga, and of the decay of SiH4, Si2H6 and GeH4) missed its marks, as only 5 gave a saddle in PBE0. With ωB97M-V added for such saddles, 9 of the same cases give one, and ωB97M-V is off by a mean of 10 kJ/mol (6.3%), and most on Si2H6, whose saddle lies under its products. Its changes between like molecules are 83% off, and too few are clear for a verdict.", "from_the_separate_reactants_to_the_saddle_without_tunnelling": {"enthalpy_at_298_K_kJ_per_mol": {"ωB97M-V": 262.2, "PBE0-D3(BJ)": 250.0, "r²SCAN-D4": 247.0, "ωB97M(2)": 271.4, "CCSD(T)": 263.2}, "agreement": "The 5 values agree on its sign. They span 24 kJ/mol, or 9% of ωB97M-V's.", "its_parts_kJ_per_mol": {"ωB97M-V electronic energy": 274.6, "spin–orbit shift": -1.6, "PBE0-D3(BJ) zero-point energy": -11.1, "heating to 298 K": 0.2}, "PBE0-D3(BJ)_entropy_at_298_K_J_per_mol_K": 7, "ωB97M-V_Gibbs_energy_at_1_bar_kJ_per_mol": {"298 K": 260, "500 K": 259, "700 K": 258}, "D3(BJ)_dispersion's_part_of_PBE0's_value_kJ_per_mol": -0.1}, "saddle_in_PBE0-D3(BJ)": {"imaginary_wavenumber_cm⁻¹": 1336, "breaking": [{"bond": "Si–H", "length_Å": 1.658, "order": 0.78}, {"bond": "Si–H", "length_Å": 1.513, "order": 0.69}], "forming": [{"bond": "H–H", "length_Å": 1.203, "order": 0.18}], "moving_hydrogen's_intrinsic_charge_e": 0.03, "centre's_intrinsic_charge_e": 0.14, "atoms_Å": "Si 0.000 0.000 0.000; H 1.308 -0.736 -0.704; H 1.358 0.448 -0.492; I 0.156 -1.538 1.897; I -1.430 -0.809 -1.814"}}, "rates": {"method": "Transition-state theory for this one path, with no tunnelling or recrossing. It's capped where the step or its reverse would outrun the collisions of hard spheres 5 Å across. It's the forward rate alone, in the high-pressure limit, so a small molecule at a reactor's pressure can be far slower, and a surface far faster. The rates aren't checked against measurements, and an error of 10 kJ/mol changes one 8-fold at 300 °C. The methods share their entropies, whose error can be tenfold too, and isn't in the spread.", "200 °C": {"log10_of_the_rate_per_s": {"ωB97M-V": -15.6, "PBE0-D3(BJ)": -14.2, "r²SCAN-D4": -13.9, "ωB97M(2)": -16.6, "CCSD(T)": -15.7}, "spread_across_methods_in_powers_of_ten": 2.7, "in_ωB97M-V": {"set_by": "the saddle", "ΔH_kJ_per_mol": 262, "log10_of_the_prefactor_of_exp(−ΔH/RT)_per_s": 13.3}}, "300 °C": {"log10_of_the_rate_per_s": {"ωB97M-V": -10.5, "PBE0-D3(BJ)": -9.4, "r²SCAN-D4": -9.1, "ωB97M(2)": -11.3, "CCSD(T)": -10.5}, "spread_across_methods_in_powers_of_ten": 2.2, "in_ωB97M-V": {"set_by": "the saddle", "ΔH_kJ_per_mol": 262, "log10_of_the_prefactor_of_exp(−ΔH/RT)_per_s": 13.4}}, "400 °C": {"log10_of_the_rate_per_s": {"ωB97M-V": -6.8, "PBE0-D3(BJ)": -5.9, "r²SCAN-D4": -5.7, "ωB97M(2)": -7.6, "CCSD(T)": -6.9}, "spread_across_methods_in_powers_of_ten": 1.9, "in_ωB97M-V": {"set_by": "the saddle", "ΔH_kJ_per_mol": 261, "log10_of_the_prefactor_of_exp(−ΔH/RT)_per_s": 13.4}}}, "species": [{"species": "SiH2I2", "name": "diiodosilane", "formula": "H2I2Si", "spin": "singlet", "starts_relaxed": {"by the learned potential": 16, "by DFT, until clearly higher": 3}, "in_PBE0-D3(BJ)": {"bonds_to_the_centre": [{"ligand": "H", "count": 2, "distances_Å": {"Si–H": 1.477}, "bond_order": 0.91, "relaxed_force_constant_N_per_m": 291, "ligand's_intrinsic_charge_e": -0.1}, {"ligand": "I", "count": 2, "distances_Å": {"Si–I": 2.431}, "bond_order": 1.0, "relaxed_force_constant_N_per_m": 188, "ligand's_intrinsic_charge_e": -0.15}], "angles_degrees": {"H–Si–H": [112], "H–Si–I": [108], "I–Si–I": [112]}, "centre's_charge_e": {"intrinsic": 0.5, "Bader": 2.46}, "dipole_moment_D": 0.81, "highest_filled_level_eV": -7.76, "orbital_gap_eV": 6.26, "zero_point_energy_kJ_per_mol": 49.0, "entropy_at_298_K_J_per_mol_K": 326, "strongest_harmonic_infrared_bands_[cm⁻¹,km/mol]": [[402, 82], [789, 325], [922, 105], [2246, 54], [2265, 41]], "atoms_Å": "Si 0.000 0.000 0.000; H 1.064 -0.823 -0.610; H 0.408 1.413 0.136; I -0.463 -0.875 2.220; I -1.961 -0.096 -1.434"}}, {"species": "SiI2", "name": "silicon diiodide", "formula": "I2Si", "spin": "singlet", "spins_tried": ["singlet", "triplet"], "starts_relaxed": {"by the learned potential": 14, "by DFT, until clearly higher": 6}, "in_PBE0-D3(BJ)": {"bonds_to_the_centre": [{"ligand": "I", "count": 2, "distances_Å": {"Si–I": 2.475}, "bond_order": 1.2, "relaxed_force_constant_N_per_m": 156, "ligand's_intrinsic_charge_e": -0.12}], "angles_degrees": {"I–Si–I": [103]}, "centre's_charge_e": {"intrinsic": 0.24, "Bader": 1.05}, "dipole_moment_D": 0.63, "highest_filled_level_eV": -7.15, "orbital_gap_eV": 3.88, "zero_point_energy_kJ_per_mol": 4.7, "entropy_at_298_K_J_per_mol_K": 320, "strongest_harmonic_infrared_bands_[cm⁻¹,km/mol]": [[347, 164]], "atoms_Å": "Si 0.000 0.000 0.000; I 1.881 -1.596 0.200; I -0.256 0.835 2.316"}}, {"species": "H2", "name": "hydrogen", "formula": "H2", "smiles": "[H][H]", "spin": "singlet"}], "run_times": ["search over shapes, conformers and spins, with the learned potential OrbMol-v2, 3 runs (2 to 5 atoms): 10 to 18 s each on 4 vCPUs (AMD EPYC, Intel Xeon).", "PBE0-D3(BJ) relaxations and vibrations, in the DFT code, 3 runs (2 to 5 atoms): 3 to 183 s each on 4 vCPUs (AMD EPYC).", "single points in four functionals, with PBE0's charges and bond orders, in the DFT code, 4 runs (2 to 5 atoms): 10 to 54 s each on 4 vCPUs (AMD EPYC).", "PBE0 single points without and with spin–orbit coupling, in the DFT code, 4 runs (2 to 5 atoms): 3 to 5 s each on 4 vCPUs (AMD EPYC).", "CCSD(T) in a triple-zeta basis, and MP2 in a quadruple-zeta one, in the DFT code, 3 runs (3 to 5 atoms): 8 to 16 s each on 8 vCPUs (AMD EPYC).", "CCSD(T) in a triple-zeta basis, and MP2 in a quadruple-zeta one, in the DFT code (2 atoms): 3 s on 4 vCPUs (AMD EPYC).", "search for the saddle point, with the learned potential OrbMol-v2 (5 atoms): 43 s on 4 vCPUs (AMD EPYC).", "PBE0-D3(BJ) saddle search and vibrations, in the DFT code (5 atoms): 209 s on 4 vCPUs (AMD EPYC)."]}